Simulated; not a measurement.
{"formula": "Bi3InS6", "space_group": "P2_1/m", "property": "refractive index and optical absorption", "method": {"name": "r²SCAN with spin–orbit coupling, by independent particles, with the shift that would give HSE06's gap without the coupling, and without excitons, local fields or phonons", "program": "dft", "known_error": "In our tests it missed 15 measured gaps of compounds of Tl, Pb or Bi by 0.4 eV on average, mostly too low, and eight refractive indices were 4% too high."}, "notes": ["Each transition is smeared by 0.1 eV, which limits how well an onset is placed.", "Local fields would lower the index and the absorption most for light polarised perpendicular to its layers. In our tests on four layered semiconductors, that index less the one within the layers was 0.2 to 0.6 too high, so a large birefringence may be half the real one, and a small one many times too small or of the wrong sign.", "The remaining notes are on the crystal's structure and ground state.", "Without spin–orbit coupling, the gap in r²SCAN+rVV10 of a compound of Pb, Bi or Po can be far wider than the real one, as it is in PbTe and Bi₂Te₃.", "With spin–orbit coupling a gap in r²SCAN+rVV10 is usually too narrow, so it needn't be nearer the real one than the gap without."], "caution": "Some of these results are doubtful; see the notes after them.", "values": {"refractive_index_at_long_wavelengths": 3.33, "electronic_permittivity": 11.1, "refractive_index_at_589_nm": 4.1, "refractive_index_at_589_nm_by_polarisation": {"at 4° from a": 3.86, "nearly perpendicular to the ab plane": 3.99, "along b": 4.43}, "birefringence_at_long_wavelengths": 0.321, "birefringence_at_589_nm": 0.565, "abbe_number": null, "onset_of_direct_absorption_at_1_per_μm_eV": 1.21, "onset_above_band_gap_eV": 0.23, "onset_of_direct_absorption_at_10_per_μm_eV": 2.15, "direct_absorption_at_589_nm_per_μm": 8.8, "efficiency_of_an_ideal_solar_cell_0.5_μm_thick_by_direct_absorption_percent": 24.1}, "structure": {"cell": {"a": 9.125, "b": 3.938, "c": 13.692, "beta": 87.48}, "sites": [["Bi", "2e", -0.0026, 0.25, 0.1544], ["Bi", "2e", 0.4789, 0.25, 0.7119], ["Bi", "2e", 0.818, 0.25, 0.4685], ["In", "2e", 0.6648, 0.25, 0.9588], ["S", "2e", 0.0901, 0.25, 0.4067], ["S", "2e", 0.157, 0.25, 0.9815], ["S", "2e", 0.1956, 0.25, 0.6901], ["S", "2e", 0.4996, 0.25, 0.1108], ["S", "2e", 0.4651, 0.25, 0.4093], ["S", "2e", 0.8196, 0.25, 0.7988]], "relaxed_in": "r²SCAN+rVV10", "starting_structure": "a calculated one from the Alexandria database"}, "ground_state": {"method": "r²SCAN+rVV10", "program": "dft", "energy_above_hull_meV_per_atom": 29, "magnetic_order": "none"}, "notes_on_the_results": {"notes": ["Every transition is moved up by 0.31 eV, which without the coupling would make the least direct gap 1.45 eV, as in HSE06. The coupling narrows r²SCAN's least direct gap by 0.42 eV, to 0.72 eV, which the shift makes 1.03 eV. It narrows r²SCAN's band gap by 0.40 eV, and the same change turns the 1.38 eV in HSE06 into 0.98 eV.", "Some polarisation reaches 1 per μm at 1.15 eV, and at 1.62 eV all of them do, a spread of 0.47 eV. The first polarisation lies at 13° from c and the last at 14° from a, 61° apart.", "Up to 8 eV, the mean ε₂, smoothed, has a peak of 14 at 3.2 eV.", "Light of 589 nm lies above the direct gap, so the index there is the real part of a complex one, which we haven't tested and which can change fast with the wavelength. The mean index rises by 0.3696 from 656 to 486 nm, for an Abbe number of 8.4, which doesn't count, since the crystal absorbs at or near those wavelengths.", "Sunlight (AM1.5G) offers 49.5 mA/cm² above the band gap of 0.98 eV, of which a film 500 nm thick on a mirror, with no reflection at its front, absorbs 38.5 by direct transitions. With only the radiative loss of a perfect absorber with that gap, a film's efficiency would be 24.1%.", "Without the coupling, by the same functional and shift, absorption would reach 1 per μm at 1.68 eV, which is 0.30 eV above its band gap of 1.38 eV; the spread between polarisations would be 0.54 eV; at 589 nm the absorption would be 1.8 per μm and the index 3.68; a film's efficiency would be 23.0%.", "The remaining notes are on the crystal's structure and ground state.", "The crystal's relaxation moved far from the starting structure."]}, "run_times": {"this_property": ["r²SCAN single point (20 atoms, 20 k-points): 11 s on 4 vCPUs (AMD EPYC).", "r²SCAN single point (20 atoms, 72 k-points): 9 s on 16 vCPUs (AMD EPYC).", "r²SCAN single point with band energies, 2 runs (20 atoms, 20 k-points): 6 s (bands at 24 k-points) and 14 s (bands at 54 k-points) on 16 vCPUs (AMD EPYC).", "HSE06 single point with band energies (20 atoms, 36 k-points, bands at 6 k-points): 38 s on 32 vCPUs (AMD EPYC).", "r²SCAN+SOC single point with band energies (20 atoms, 20 k-points, with a search for the band edges over many further k-points): 20 s on 16 vCPUs (AMD EPYC).", "r²SCAN+SOC single point with independent-particle optics (20 atoms, 48 k-points, 384-point k-mesh for the optics, 180 empty bands): 67 min on 16 vCPUs (AMD EPYC).", "r²SCAN single point with independent-particle optics (20 atoms, 48 k-points, 384-point k-mesh for the optics, 90 empty bands): 3.2 min on 16 vCPUs (AMD EPYC).", "r²SCAN single point with independent-particle optics (20 atoms, 36 k-points, 90 empty bands): 14 min on 4 vCPUs (AMD EPYC).", "Together these used 20 vCPU-hours."]}}